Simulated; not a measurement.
{"formula": "P4S3I2", "space_group": "P-1", "property": "spin–orbit splittings at the band edges", "method": {"name": "r²SCAN with spin–orbit coupling", "program": "dft", "known_error": "In our tests on 11 semiconductors with no atom heavier than tellurium, r²SCAN's split-off energies were typically 5% under the measured ones (in Carrier and Wei, arXiv:cond-mat/0403409), while its gaps are usually too narrow, and its spin splittings have had only one test against measurement (Sakano et al., arXiv:1205.3005)."}, "notes": ["The bands, and so the gap, were made self-consistent with spin–orbit coupling, with no atom moved.", "The crystal has an inversion, which with time reversal keeps every level twofold, so no band's spins are split.", "Coordinates of k are in the reciprocal axes of the conventional cell.", "The remaining notes are on the crystal's structure and ground state.", "In a crystal of molecules, the gap in r²SCAN+rVV10 was typically 35 to 45% narrower than by G₀W₀ in our tests."], "structure": {"cell": {"a": 7.287, "b": 7.345, "c": 19.516, "alpha": 94.7, "beta": 90.34, "gamma": 90.75}, "sites": [["P", "2i", 0.0087, 0.3967, 0.3807], ["P", "2i", 0.0601, 0.9401, 0.3995], ["P", "2i", 0.0679, 0.4814, 0.8816], ["P", "2i", 0.1044, 0.2767, 0.9578], ["P", "2i", 0.1894, 0.9933, 0.6589], ["P", "2i", 0.2142, 0.6182, 0.5433], ["P", "2i", 0.4493, 0.2864, 0.8403], ["P", "2i", 0.4662, 0.4494, 0.1048], ["S", "2i", 0.1026, 0.7591, 0.705], ["S", "2i", 0.1701, 0.2027, 0.4298], ["S", "2i", 0.1994, 0.3537, 0.7955], ["S", "2i", 0.2781, 0.6585, 0.9279], ["S", "2i", 0.3256, 0.8839, 0.5683], ["S", "2i", 0.3665, 0.1695, 0.9321], ["I", "2i", 0.1099, 0.9572, 0.0991], ["I", "2i", 0.2551, 0.8441, 0.298], ["I", "2i", 0.3971, 0.2834, 0.2084], ["I", "2i", 0.4327, 0.4185, 0.6]], "relaxed_in": "r²SCAN+rVV10", "starting_structure": "a measured one from the Crystallography Open Database"}, "values": {"r²SCAN_gap_without_the_coupling_eV": 2.25, "r²SCAN_gap_with_the_coupling_eV": 2.22, "valence_top_at": "near k = (0.46, −0.04, 0.17)", "conduction_bottom_at": "near k = (0.06, 0.27, −0.21)", "valence_spin_splitting_meV": 0, "valence_spin_splitting_coefficient_α_eV_Å": 0, "conduction_spin_splitting_meV": 0, "conduction_spin_splitting_coefficient_α_eV_Å": 0}, "ground_state": {"method": "r²SCAN+rVV10", "program": "dft", "energy_above_hull_meV_per_atom": 0, "magnetic_order": "none"}, "notes_on_the_results": {"notes": ["Without the coupling, neither edge is a threefold level that lies clear of the other bands, so no split-off energy is given.", "The remaining notes are on the crystal's structure and ground state.", "An estimate puts this formula's other structure higher. It rests on a stored DFT result in the DFT code's r²SCAN+D4, shifted by a fit to the scale of the DFT code's r²SCAN+rVV10. Only the shift depends on a structure that a learned potential relaxed."]}, "run_times": {"this_property": ["r²SCAN single point, 2 runs (36 atoms): 18 s (12 k-points) and 42 s (40 k-points) on 16 vCPUs (Intel Xeon).", "r²SCAN single point with band energies, 4 runs (36 atoms, 12 k-points): from 15 s to 30 s (both of those: bands at 15 k-points) on 16 vCPUs, summing to 83 s.", "r²SCAN+SOC single point with band energies (36 atoms, 12 k-points, with a search for the band edges over many further k-points): 47 s on 16 vCPUs (Intel Xeon).", "Together these used 51 vCPU-minutes."]}}